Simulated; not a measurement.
{"kind": "the pinning of a ferroelectric domain wall by a point defect", "material": "AlN", "phase": "wurtzite (P6₃mc), whose non-polar parent has flat hexagonal layers. That phase is assumed, and needn't be the stable one, nor switch in practice", "condition": "on its own relaxed lattice", "wall": "180° wall on (10-10), the zigzag inversion boundary IDB*", "defect": "Ta in place of Al, with a charge of +2", "site": "at (0.333, 0.667, 0) of the non-polar parent's cell", "method": "Plane-wave PAW DFT at 0 K, with no applied field and no zero-point energy, in our DFT code, whose builds are named with the runs below. The main method is r²SCAN+rVV10, on whose forces the structures were relaxed. The periodic cell has 216 sites and two walls, and is 24 Å long. Its vectors are held at the clean cell's, midway through a step. The defect repeats every 9.3 Å along the wall, one to 93 Å², and every energy is for that area. A uniform background balances its charge, with no correction. Its images make a charged sheet, whose field can attract a wall that is more polarisable than a domain. One wall was put at 4 places, 2.7 Å apart. At each, the defect began on its own site, wherever the switching had carried that, and its diffusion wasn't searched. Deep in a domain the defect lies 7.2 Å or more from either wall. Each time DFT relaxed it, the learned potential PET-MAD then relaxed 11 shaken copies, and DFT tried the lowest other forms that it found, and those from the wall's other places, if any. A wall's stated distance leaves out any slide or lean of under a fifth of a step. At its lowest place, the host's moves and any empty site count from a clean cell whose wall lies only about there, which can shift them by 0.1 Å or more. A climbing elastic band joins each place to the next. It began on the clean wall's path, and on another too where PET-MAD found a lower one from other orders of the moving rows. The wall was held flat, so that all the rows of atoms in one plane reverse together, and PET-MAD proposed the band's steps. A wall that moves row by row meets lower barriers. The values in r²SCAN, PBEsol, LDA and HSE06 are single points on the main method's structures, stretched to each one's own lattice, which tend to agree better than separate relaxations would. Our DFT code's energies are on a shifted 2×2×1 k-mesh, at a cutoff of 540 eV (510 in HSE06). Its search for lower electronic states was on for each of those points, which were closed shells, without spin.", "numerical_checks": "For 55 cases in AlN, GaN and ZnO, a cell of 1.5 or 2 times the area, with longer columns, changed 54 bindings by 0.012 eV on average (7% of their mean size, and 0.15 eV at most, though some under 0.04 eV rose by half or more), and one by 0.22 eV, or 46% (GaN's N vacancy with a charge of +3, which took another form in the wider cell). But the barrier through the defect, less the clean wall's, fell in 46 of the 47 that have one, on average by about 100% of its mean size, and in nine enough to change its sign. For three defects in PbTiO₃, at 2.25 times the area, those two changes were 27% and 87%. For six at HfO₂'s Pbca wall, at twice the area, they were 7% and 104%, and for a charged vacancy the second changed sign. At another of HfO₂'s (010) walls three bindings fell by 8 to 38%, most for a charged vacancy that had held the wall partway through a step. So barriers, and such bindings, hold only for the cell that is named. Other walls of fluorites, and the niobates, hadn't been compared so. In 16 cases VASP's bindings on the same structures differed by 4% on average. Three times as many shaken copies changed none of 15 defects in AlN, HfO₂ and PbTiO₃ by over 1 meV, but shakes can miss a lower form altogether. Only fluorites can have had such starts, and the method says if they did. ", "series": ["The 180° wall on (10-10), the zigzag inversion boundary IDB*, in AlN, on its own relaxed lattice, with a defect at (0.333, 0.667, 0) of the non-polar parent's cell, in a supercell of 216 sites, changing the defect", "The 180° wall on (10-10), the zigzag inversion boundary IDB*, in AlN, with Ta in place of Al, with a charge of +2, at (0.333, 0.667, 0) of the non-polar parent's cell, changing the cell's width"], "lab_check": "No measured barrier or binding energy was found, nor any directly measured wall energy, so those are unchecked. The main method met five of six marks on walls' structure and gap, which were set beforehand. At GaN's (10-10) wall one domain's Ga layers lie 7.5 pm along c from the other's N layers, against a measured 8 ± 1 (7% less), and the wall expands by 4.7 pm, against 0 ± 4, which is the miss (1.7% of the planes' spacing; Labat et al., doi:10.1021/acsnano.5b03857). That plane is lower than (11-20), as is seen. The gap there is unchanged within 0.4%, where luminescence suggests a fall of 0.55% (arXiv:1607.04036). That met its mark only barely, so small changes of a gap shouldn't be trusted. In GaN with 31% Sc, the steps between facing columns are 2% larger for the metals, and 15% smaller for N, than those imaged in a film that its authors modelled at that share (arXiv:2312.08645).", "frame": "The wall lies in the xy plane, with the domain A above it and B below, and a step moves it upwards, so that B grows. From the non-polar parent, A's cations are shifted against its anions towards +x, and B's towards −x, and at a 90° wall both towards +z as well. A row is a line of atoms along x.", "meanings": "The binding energy is how far the lowest of the wall's places lies below the defect deep in the domain that it prefers. It's about zero or negative for a defect that repels the wall. The highest climb is the largest rise from any place to a later one as the wall passes, where steps beyond those calculated are taken to have the clean barrier.", "binding_energy_eV": {"r²SCAN+rVV10": 0.106, "r²SCAN": 0.106, "PBEsol": 0.114, "LDA": 0.112, "HSE06": 0.114}, "energy_deep_in_B_less_that_deep_in_A_eV": {"r²SCAN+rVV10": 0.0, "r²SCAN": 0.0, "PBEsol": 0.0, "LDA": 0.0, "HSE06": 0.0}, "clean_wall's_barrier_eV": {"r²SCAN+rVV10": 3.109, "r²SCAN": 3.11, "PBEsol": 2.868, "LDA": 2.976, "HSE06": 3.071}, "barrier_of_the_step_through_the_defect_upwards_and_downwards_eV": {"r²SCAN+rVV10": [2.617, 2.798], "r²SCAN": [2.622, 2.807], "PBEsol": [2.396, 2.567], "LDA": [2.475, 2.642], "HSE06": [2.566, 2.747]}, "highest_climb_to_pass_the_defect_upwards_and_downwards_eV": {"r²SCAN+rVV10": [3.324, 3.243], "r²SCAN": [3.324, 3.244], "PBEsol": [3.075, 2.985], "LDA": [3.183, 3.092], "HSE06": [3.288, 3.198]}, "agreement": "The methods agree on the sign of the defect's binding energy to the wall, and span 7% of the largest value. The methods agree on the sign of the barrier of the step through the defect, as the mean of its two directions, less the clean wall's, and span 8% of the largest value. The methods agree on the sign of the highest climb to pass the defect, in the harder direction, less the clean wall's barrier, and span 5% of the largest value.", "as_the_wall_passes": {"states": ["defect deep in A", "wall 3.6 Å below the defect", "top of band 1", "wall 0.9 Å below the defect", "top of band 2", "wall 1.8 Å above the defect", "top of band 3", "wall 4.5 Å above the defect", "defect deep in B"], "energies_eV": {"r²SCAN+rVV10": [0.0, 0.065, 3.123, 0.076, 2.692, -0.106, 3.218, -0.025, 0.0], "r²SCAN": [0.0, 0.065, 3.126, 0.08, 2.701, -0.106, 3.218, -0.025, 0.0], "PBEsol": [0.0, 0.059, 2.871, 0.056, 2.453, -0.114, 2.961, -0.022, 0.0], "LDA": [0.0, 0.061, 2.98, 0.055, 2.53, -0.112, 3.07, -0.022, 0.0], "HSE06": [0.0, 0.065, 3.08, 0.067, 2.633, -0.114, 3.174, -0.024, 0.0]}}, "in_r²SCAN+rVV10": {"clean_wall_energy_mJ_per_m2": 257, "single_domain": {"lattice_Å": {"a": 3.104, "c": 4.973}, "change_of_polarisation_as_the_wall_passes_by_Berry_phases_µC_per_cm2": 269.7}, "deep_in_A": {"Ta in place of Al": {"distances_to_the_nearest_counter_ions_Å": [1.93, 1.94, 1.94, 1.95, 2.96], "Bader_charge": 2.54}, "furthest_move_of_a_host_atom": "Al, by 0.10 Å"}, "deep_in_B": {"Ta in place of Al": {"distances_to_the_nearest_counter_ions_Å": [1.93, 1.94, 1.94, 1.95, 2.96], "Bader_charge": 2.54}, "furthest_move_of_a_host_atom": "Al, by 0.10 Å"}, "at_the_lowest_of_the_wall's_places": {"Ta in place of Al": {"distances_to_the_nearest_counter_ions_Å": [1.92, 1.92, 1.94, 1.95, 2.98], "Bader_charge": 2.55}, "furthest_move_of_a_host_atom": "Al, by 0.11 Å"}}, "from_the_last_filled_level_to_the_first_empty_one_on_the_k-mesh_deep_in_A_deep_in_B_and_at_the_lowest_place_eV": {"about": "The charged sheet bends the bands across this cell, which can narrow these by 1 eV or more, and in a squat cell its images can widen them. So they're neither the crystal's gap nor a lone defect's level.", "r²SCAN+rVV10": [3.0, 3.0, 3.01], "HSE06": [3.9, 3.9, 3.9], "with_the_walls_and_no_defect": {"r²SCAN+rVV10": 5.5, "HSE06": 6.26}}, "structure_in_r²SCAN+rVV10": {"about": "The atoms within 3.9 Å of the defect at the lowest of the wall's places, in Å from it.", "atoms": ["Ta 0.000 0.000 0.000", "N 0.557 1.605 0.897", "N 0.557 -1.605 0.897", "N 0.557 0.000 -1.857", "N -1.952 0.000 -0.015", "N 2.980 0.000 -0.010", "Al 2.510 0.000 -1.853", "Al 2.551 -1.583 0.898", "Al 2.551 1.584 0.898", "Al -2.575 -1.599 0.877", "Al -2.575 1.600 0.877", "Al -0.062 -3.162 -0.023", "Al -0.062 3.163 -0.023", "Al -2.582 0.000 -1.882", "Al -0.061 -1.604 -2.768", "Al -0.062 1.604 -2.768", "Al 0.675 -1.569 2.831", "Al 0.675 1.570 2.831", "N 0.056 0.000 3.600", "N 0.539 -3.099 -1.798", "N 0.538 3.099 -1.799", "N -1.938 3.100 -0.020", "N -1.938 -3.100 -0.020", "N -1.945 -1.550 -2.701", "N -1.945 1.550 -2.701"]}, "run_times": ["r²SCAN+rVV10 relaxation of the unit cell in our DFT code, with starts or steps proposed by the learned potential PET-MAD, and its Berry phases (4 atoms): 26 s on 8 vCPUs (AMD EPYC).", "r²SCAN+rVV10 relaxations and elastic bands of a clean wall in our DFT code, with starts or steps proposed by the learned potential PET-MAD (36 atoms): 259 s on 8 vCPUs (AMD EPYC).", "r²SCAN+rVV10 single points in our DFT code, with a search for lower electronic states, 2 runs (36 to 216 atoms): 39 to 346 s each on 8 vCPUs (AMD EPYC).", "r²SCAN+rVV10 relaxations and elastic bands of the clean wall in the defect's cell, in our DFT code, with starts or steps proposed by the learned potential PET-MAD (216 atoms): 1,138 s on 16 vCPUs (AMD EPYC).", "r²SCAN+rVV10 relaxations of the defect with the wall at one place, in our DFT code, with starts or steps proposed by the learned potential PET-MAD, 6 runs (216 atoms): 96 to 150 s each on 16 vCPUs (AMD EPYC).", "r²SCAN+rVV10 relaxations in our DFT code, where the defect's forms at the wall's places differed, from each other's: 5 s on 16 vCPUs (AMD EPYC).", "r²SCAN+rVV10 elastic bands of one step of the wall, in our DFT code, with starts or steps proposed by the learned potential PET-MAD, 3 runs (216 atoms): 755 to 1,259 s each on 16 vCPUs (AMD EPYC).", "r²SCAN relaxation of the unit cell in our DFT code, with starts or steps proposed by the learned potential PET-MAD, and its Berry phases (4 atoms): 22 s on 8 vCPUs (AMD EPYC).", "r²SCAN single points in our DFT code, with a search for lower electronic states (216 atoms): 166 s on 8 vCPUs (AMD EPYC).", "PBEsol relaxation of the unit cell in our DFT code, with starts or steps proposed by the learned potential PET-MAD, and its Berry phases (4 atoms): 20 s on 8 vCPUs (AMD EPYC).", "PBEsol single points in our DFT code, with a search for lower electronic states (216 atoms): 149 s on 8 vCPUs (AMD EPYC).", "LDA relaxation of the unit cell in our DFT code, with starts or steps proposed by the learned potential PET-MAD, and its Berry phases (4 atoms): 17 s on 8 vCPUs (AMD EPYC).", "LDA single points in our DFT code, with a search for lower electronic states (216 atoms): 111 s on 8 vCPUs (AMD EPYC).", "HSE06 relaxation of the unit cell in our DFT code, with starts or steps proposed by the learned potential PET-MAD (4 atoms): 19 s on 8 vCPUs (AMD EPYC).", "HSE06 single points in our DFT code, with a search for lower electronic states, 2 runs (216 atoms): 57 to 143 s each on one H200.", "r²SCAN+rVV10 single points in our DFT code, with a search for lower electronic states (216 atoms): 821 s on 16 vCPUs (AMD EPYC).", "r²SCAN single points in our DFT code, with a search for lower electronic states (216 atoms): 760 s on 16 vCPUs (AMD EPYC).", "PBEsol single points in our DFT code, with a search for lower electronic states (216 atoms): 196 s on 16 vCPUs (AMD EPYC).", "LDA single points in our DFT code, with a search for lower electronic states (216 atoms): 221 s on 16 vCPUs (AMD EPYC)."]}